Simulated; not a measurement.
{"formula": "RbK2UCl6", "space_group": "R3", "property": "relaxed structure and formation energy", "method": {"name": "r²SCAN+U (U = 1 eV on uranium)", "program": "dft", "known_error": "On oxides and halides of Ce and uranium in our tests, it missed measured formation enthalpies by 0.04 eV per atom on average."}, "notes": ["A learned potential took the relaxation's first steps, and DFT finished it. No distortion of lower symmetry was looked for, except any that an order of spins or orbitals brings, so the crystal may be unstable against one.", "The values with spin–orbit coupling rest on a further run, with no atom moved and the spins started along c. All the others leave it out.", "The hull is built from a list of measured and predicted phases of these elements, in the same method. Most of those were relaxed by a learned potential and then loosely by DFT, which in a few left the potential's cell as it was.", "The energies of the metals with a U, and of O₂, F₂ and Cl₂, each have a shift that is fitted to measured formation enthalpies.", "A label such as K1 counts that element's sites, in the structure's order.", "The formation energy is relative to bcc Rb, bcc K, uranium's fitted energy and Cl₂'s fitted energy.", "Our list of phases has no other structure of this formula, so none was compared.", "The moments on uranium are the spins alone, without the orbital moment, which opposes the spin and is usually as large or larger. The real moments on uranium, and their order, may be quite different, or they may vanish.", "Uranium has no stable isotope, so this crystal is radioactive.", "The formation energy isn't corrected for spin–orbit coupling.", "In our tests on UO₂, CeO₂ and CeF₃, the gap in r²SCAN+U was about 1 to 3 eV too narrow (against the measured gaps in Chen and Kaltsoyannis, J. Phys. Chem. C 126, 11426, 2022; Lukens et al., Chemical Science, 2023; and Itoh et al., Journal of Luminescence, 2009).", "With spin–orbit coupling a gap in r²SCAN+U is usually too narrow, so it needn't be nearer the real one than the gap without.", "r²SCAN+U can choose the wrong magnetic order, or give one to a crystal that really has none."], "caution": "Some of these results are doubtful; see the notes after them.", "values": {"formation_energy_eV_per_atom": -2.255, "energy_above_hull_meV_per_atom": 38, "band_gap_eV": 2.54, "gap_is_direct": true, "least_direct_gap_eV": 2.54, "density_g_per_cm3": 2.85, "volume_Å3_per_atom": 35.83, "magnetic_order": "ferromagnetic", "kind_of_order_is_decided_in_this_method": false, "net_moment_μB_per_formula_unit": 3.0, "band_gap_with_spin_orbit_eV": 2.31, "dimensions_of_bonding": 3, "is_polar": true, "nearest_neighbours_Å": {"U–Cl": 2.78, "K–Cl": 3.08, "Rb–Cl": 3.21}, "neighbours": {"Rb": "6 Cl (3 at 3.21 and 3 at 3.34 Å) [RbCl₆ octahedron, angles 81 to 103°]", "K1": "6 Cl (3 at 3.08 and 3 at 3.21 Å) [KCl₆ octahedron, angles 74 to 106°]", "K2": "6 Cl (3 at 3.15 and 3 at 3.23 Å) [KCl₆ octahedron, angles 70 to 107°]", "U": "6 Cl (3 at 2.78 and 3 at 2.79 Å) [UCl₆ octahedron, angles 83 to 97°]", "Cl1": "1 U at 2.79 Å, 2 K at 3.15 and 3.21 Å and 1 Rb at 3.34 Å", "Cl2": "1 U at 2.78 Å, 2 K at 3.08 and 3.23 Å and 1 Rb at 3.21 Å"}, "lowest_mixture_of_other_formulas": [{"formula": "K2UCl5", "space_group": "Pnma", "share_of_atoms": 0.4, "formation_energy_eV_per_atom": -2.305, "structure_is_from": "the Materials Project"}, {"formula": "Rb2UCl5", "space_group": "Pnma", "share_of_atoms": 0.4, "formation_energy_eV_per_atom": -2.313, "structure_is_from": "the Materials Project"}, {"formula": "KCl", "space_group": "Fm-3m", "share_of_atoms": 0.2, "formation_energy_eV_per_atom": -2.226, "structure_is_from": "the Materials Project"}], "energy_above_that_mixture_meV_per_atom": 38}, "structure": {"cell": {"a": 7.814, "c": 20.325}, "sites": [["Rb", "3a", 0, 0, 0], ["K", "3a", 0, 0, 0.2067], ["K", "3a", 0, 0, 0.7178], ["U", "3a", 0, 0, 0.5111], ["Cl", "9b", 0.0463, 0.3423, 0.1084], ["Cl", "9b", 0.0626, 0.672, 0.2654]], "relaxed_in": "r²SCAN+U (U = 1 eV on uranium)", "before_relaxation": {"source": "a calculated one from the Alexandria database", "space_group": "R3", "cell": {"a": 7.857, "c": 20.71}, "sites": [["Rb", "3a", 0, 0, 0], ["K", "3a", 0, 0, 0.2065], ["K", "3a", 0, 0, 0.7171], ["U", "3a", 0, 0, 0.5113], ["Cl", "9b", 0.0507, 0.3474, 0.1088], ["Cl", "9b", 0.0624, 0.6682, 0.2635]]}}, "notes_on_the_results": {"notes": ["The magnetic order is undecided, since the lowest states are too close to rank with confidence. The spins lie 7.8 Å or more apart and hardly couple, so they would be paramagnetic at all but the lowest temperatures.", "Occupations of the f shells' natural orbitals, out of 1 for each spin, with U = 1 eV on uranium: U, majority 1.00 × 3, 0.04 × 3, 0.00 and minority 0.03 × 3, 0.01 × 3, 0.00. These 5f orbitals are found without spin–orbit coupling, which would mix them, so the real states are combinations of them.", "The electrons with a U may settle in several states, and this is the lowest that a search found in this cell.", "The band gap is direct, at Γ. Both edges of the gap belong to the majority spin. The valence bands are as high at the zone-boundary point k = (0.5, 0, 0.5), to within 0.01 eV. Here k is in the reciprocal axes of the conventional cell."]}, "run_times": {"relaxation_and_ground_state": ["The learned potential PET-OMat, first guess at the structure, which DFT may not use (10 atoms): 9 s on 4 vCPUs (AMD EPYC).", "r²SCAN+U single point, 11 runs: from 11 s (10 atoms, 16 k-points, spin-polarised, light settings) to 4.5 min (10 atoms, 3×3×3 k-mesh, spin-polarised) on 4 vCPUs (Intel Xeon), summing to 13 min.", "r²SCAN+U single point (20 atoms, 16 k-points, spin-polarised, light settings): 11 s on 16 vCPUs (AMD EPYC).", "r²SCAN+U search for the lowest filling of the orbitals, 2 runs (10 atoms, 2×2×2 k-mesh, spin-polarised, light settings): 18 s to 3.0 min each on 4 vCPUs (Intel Xeon).", "r²SCAN+U relaxation, 4 runs (spin-polarised): from 32 s (10 atoms, 5×5×5 k-mesh, 2 steps) to 1.8 min (20 atoms, 64 k-points, 2 steps) on 16 vCPUs, summing to 4.0 min.", "r²SCAN+U single point with band energies, 2 runs (10 atoms, 128 k-points, spin-polarised): 18 s (bands at 25 k-points) and 42 s (bands at 53 k-points) on 16 vCPUs.", "r²SCAN+U single point with band energies (10 atoms, 16 k-points, bands at 14 k-points, spin-polarised): 28 s on 4 vCPUs (Intel Xeon).", "r²SCAN+U+SOC single point with band energies, 2 runs (10 atoms, 16 k-points): 48 s (bands at 14 k-points) and 7.0 min (with a search for the band edges over many further k-points) on 16 vCPUs (Intel Xeon).", "Together these used 4.6 vCPU-hours."]}}